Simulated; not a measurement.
{"formula": "NbMoSi", "space_group": "P-62m", "property": "Bader charges", "method": {"name": "r²SCAN, with Bader's analysis of the density", "program": "our DFT code", "known_error": "In our tests on over 100 crystals, our DFT code's and VASP's mean charges of an element differed by 0.01 e in the median, and by about 0.3 e at most, in perchlorates, where our DFT code's match a calculation with all the electrons."}, "notes": ["Sites are numbered by element in the order of the structure's list, and are given only where an element's atoms differ by 0.05 e or more.", "A Bader charge is not an oxidation state: in a salt it's usually smaller, and in an alloy it also counts how the atoms share the space.", "Our own script averages the atoms' charges, and gives any maximum of the density on a bond between two like atoms of a non-metal or metalloid to those atoms.", "Electrons between the atoms, as in an electride, count as an atom's unless the density has a maximum there."], "structure": {"cell": {"a": 6.918, "c": 3.337}, "sites": [["Nb", "3f", 0.4034, 0, 0], ["Mo", "3g", 0.7414, 0, 0.5], ["Si", "1a", 0, 0, 0], ["Si", "2d", "1/3", "2/3", 0.5]], "relaxed_in": "r²SCAN", "starting_structure": "a calculated one from the Open Quantum Materials Database"}, "values": {"mean_charges_e": {"Nb": 1.04, "Mo": -0.08, "Si": -0.96}, "charges_of_unlike_sites_e": {"Si1": -0.7, "Si2": -1.08}, "mean_basin_volumes_Å3": {"Nb": 14.1, "Mo": 16.3, "Si": 15.7}}, "ground_state": {"method": "r²SCAN", "program": "our DFT code", "energy_above_hull_meV_per_atom": 0, "magnetic_order": "none"}, "run_times": {"this_property": ["Our DFT code, r²SCAN single point with Bader charges (9 atoms, 735 k-points): 27 s on 4 vCPUs (AMD EPYC)."]}}